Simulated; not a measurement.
{"formula": "FeTiO3", "space_group": "R-3", "property": "the elastic constants, and the bulk, shear and Young's moduli", "method": {"name": "small strains, starting from the crystal as relaxed in r²SCAN", "program": "VASP 6.6.1", "run_in": "r²SCAN", "as_run": ["VASP strained the relaxed crystal, in r²SCAN."], "in_general": "The cell is strained slightly along each independent direction, its atoms are relaxed, and the elastic constants are read from the stresses, in the ground state's own method and magnetic order. The moduli are Hill's means for a dense polycrystal at 0 K. They say how a perfect crystal gives at first, and nothing of when it yields or breaks. Our DFT code, VASP or ABINIT gives the forces and stresses, and our own scripts fit the constants to them. Outside our DFT code they also relax the atoms, and they correct VASP's stress for its cutoff."}, "notes": ["VASP strained the relaxed crystal, in r²SCAN."], "structure": {"cell": {"a": 5.084, "c": 13.747}, "sites": [["Fe", "6c", 0, 0, 0.149], ["Ti", "6c", 0, 0, 0.3503], ["O", "18f", 0.0134, 0.3632, 0.9198]], "relaxed_in": "r²SCAN", "starting_structure": "a measured one from the Crystallography Open Database"}, "values": {"bulk_modulus_in_GPa": 203, "shear_modulus_in_GPa": 74, "Young's_modulus_in_GPa": 197}, "notes_on_the_results": {"notes": ["Elastic constants in GPa (atoms relaxed under strains of about 1%, x along a and y in the plane of a and b): C₁₁ = 343, C₁₂ = 161, C₁₃ = 141, C₃₃ = 272, C₄₄ = 57.3, C₁₄ = 5.3, C₁₅ = 2.8.", "A polycrystal, by Hill's mean: bulk modulus 203 GPa, shear modulus 73.5 GPa, Young's modulus 197 GPa, Poisson's ratio 0.34."]}, "run_times": {"this_calculation": ["The learned potential PET-OMat, finite-difference Hessian to precondition DFT's relaxation, 5 runs (10 atoms): 8 to 12 s each on 4 vCPUs (Intel Xeon), summing to 49 s.", "VASP, r²SCAN relaxation in a fixed cell for the elastic constants, 5 runs (10 atoms, 12×12×12 k-mesh, spin-polarised): from 28 min (2 steps) to 3.7 h (4 steps) on 32 vCPUs, summing to 14 h.", "Together these used 435 vCPU-hours."]}}